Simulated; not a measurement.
{"material": "amorphous La₁O₁.₀₉N₀.₂₇ on GaN", "family": "amorphous insulators on GaN and silicon carbide", "design": {"channel": "GaN", "host": "La", "guest": null, "share": 0.3, "nitrogen": 0.2}, "what": "one cell of amorphous La₁O₁.₀₉N₀.₂₇", "formula": "La39N11O42", "method": "Quenched from the melt with the learned potential PET-MAD, which also gave the vibrations, and relaxed with its cell in r²SCAN (our DFT code). The gap with vibrations is from one snapshot, so its difference from the gap at rest is noisy. A gap is at Γ. It passes over one filled level for every 20 anions, and up to as many empty ones that are spread over fewer than ten atoms. The optical permittivity is from r²SCAN in VASP.", "check_against_measurements": {"summary": "Barriers for holes were compared with 18 photoemission values from three groups, mostly of simple oxides on GaN. A change of insulator within one group's values was 0.63 eV off, against 1.03 eV for predicting no change, but among the metal oxides alone it was hardly better than predicting no change. Barriers for electrons failed the same check (1.6 eV off, no better than no change), and oxynitrides, the interface's own dipole and the other properties are unchecked.", "properties": {"barrier for holes": {"bar": "missed, with an error in a change of 0.63 eV, where 0.5 was allowed and predicting no change gives 1.03", "least_change_taken_as_resolved": "0.65 eV"}}, "failed": {"barrier for electrons": "an error in a change of 1.63 eV, against a bar of 0.50 and 1.60 for predicting no change"}}, "known_limit": "Against 12 measured cases on GaN and SiC, ten of this method's conduction edges were within about 0.8 eV, as often high as low. MgO's was about 3 eV too low, and that of an oxide of Al and Ti 1.5 eV too high. So a change in the barrier for electrons between insulators was no better than predicting none.", "caveats": ["By our own rule, a cell is partly crystallised if its cations' strongest Bragg peak is over half a perfect crystal's. Glassy ones have 0.15 to 0.4 of it, and some lie between.", "The hybrid's gaps of these glasses can miss those of real films by about 2 eV either way. Silica's is 9.9 eV against a measured 8.9 (Afanas'ev and Stesmans, 2000), and MgO's barriers on GaN are 2.3 eV for holes and 0.1 for electrons, against a measured 1.2 and 2.8 (Supardan and colleagues, 2019)."], "quench_ps": 13.8, "partly_crystallised": false, "density_g_cm3": 5.857, "optical_permittivity_zz": 4.72, "gap_ev": {"r2scan": 2.233, "hse06": 2.968, "dielectric_dependent_pbe0": 3.419, "dielectric_dependent_pbe0_with_vibrations": 2.997}, "cations": {"La": {"anions_around": 5.718, "median_bond_angstrom": 2.455}}, "largest_force_left_ev_angstrom": 0.035, "structure_from_learned_potential": {"lattice_angstrom": [[12.176, 0.0, 0.0], [0.0, 12.176, 0.0], [0.0, 0.0, 12.176]], "sites_fractional": [["La", 0.1026, 0.1691, 0.1885], ["La", 0.2851, 0.4515, 0.1946], ["La", 0.9734, 0.6527, 0.4049], ["La", 0.6359, 0.7776, 0.35], ["La", 0.7433, 0.3119, 0.4826], ["La", 0.6611, 0.3093, 0.9604], ["La", 0.1029, 0.6441, 0.0822], ["La", 0.791, 0.8407, 0.6273], ["N", 0.6158, 0.5857, 0.3804], ["La", 0.2311, 0.1832, 0.7159], ["N", 0.2236, 0.6431, 0.2378], ["O", 0.941, 0.609, 0.2101], ["La", 0.8187, 0.6663, 0.0357], ["La", 0.6113, 0.5693, 0.8029], ["N", 0.8815, 0.2253, 0.5725], ["N", 0.1566, 0.0836, 0.5548], ["O", 0.9752, 0.8019, 0.0673], ["La", 0.5056, 0.2983, 0.6865], ["N", 0.9788, 0.3037, 0.1278], ["La", 0.2393, 0.4921, 0.6553], ["La", 0.2629, 0.1893, 0.4347], ["O", 0.7662, 0.262, 0.2946], ["La", 0.5832, 0.27, 0.2507], ["O", 0.4657, 0.4255, 0.2702], ["O", 0.1842, 0.4643, 0.0322], ["La", 0.5679, 0.568, 0.1698], ["La", 0.9647, 0.0978, 0.4515], ["O", 0.3728, 0.5779, 0.5406], ["La", 0.8132, 0.1612, 0.7499], ["La", 0.1778, 0.9737, 0.9672], ["O", 0.2853, 0.2471, 0.2124], ["La", 0.1092, 0.9019, 0.5928], ["O", 0.8044, 0.9712, 0.0698], ["La", 0.9129, 0.9136, 0.9114], ["O", 0.63, 0.4409, 0.6108], ["O", 0.4, 0.1355, 0.6662], ["La", 0.3462, 0.4815, 0.9068], ["La", 0.6237, 0.9589, 0.1397], ["O", 0.2706, 0.7859, 0.6049], ["La", 0.3872, 0.1237, 0.1039], ["O", 0.8561, 0.7379, 0.86], ["O", 0.7349, 0.7783, 0.1781], ["O", 0.6251, 0.1911, 0.7852], ["O", 0.0265, 0.0728, 0.0136], ["N", 0.4374, 0.8645, 0.7932], ["O", 0.6535, 0.6933, 0.6627], ["N", 0.8391, 0.2539, 0.9191], ["O", 0.1725, 0.5986, 0.807], ["O", 0.9535, 0.0574, 0.2563], ["O", 0.0973, 0.8001, 0.4221], ["La", 0.8922, 0.8793, 0.2249], ["La", 0.8462, 0.1575, 0.1047], ["O", 0.5827, 0.8783, 0.5192], ["La", 0.2549, 0.7657, 0.8034], ["O", 0.0413, 0.422, 0.7199], ["N", 0.4321, 0.6278, 0.8087], ["O", 0.0908, 0.2338, 0.3771], ["La", 0.4789, 0.0392, 0.8268], ["O", 0.6865, 0.4205, 0.1307], ["O", 0.4832, 0.9681, 0.0111], ["N", 0.8808, 0.4614, 0.4338], ["La", 0.2452, 0.6799, 0.4355], ["O", 0.6954, 0.9772, 0.3177], ["O", 0.7987, 0.975, 0.7705], ["O", 0.5329, 0.4023, 0.8557], ["O", 0.2322, 0.3208, 0.5568], ["O", 0.6186, 0.1682, 0.084], ["O", 0.3234, 0.3493, 0.7603], ["O", 0.3042, 0.1057, 0.9023], ["O", 0.9268, 0.9462, 0.5552], ["O", 0.0948, 0.8886, 0.8038], ["La", 0.981, 0.6064, 0.7723], ["La", 0.026, 0.3677, 0.5325], ["O", 0.9484, 0.539, 0.9585], ["O", 0.4145, 0.5264, 0.0739], ["N", 0.2658, 0.7852, 0.0129], ["La", 0.7477, 0.5811, 0.5293], ["O", 0.9065, 0.6782, 0.6138], ["La", 0.0087, 0.3631, 0.948], ["La", 0.4938, 0.4633, 0.4549], ["La", 0.4712, 0.7679, 0.9649], ["La", 0.4707, 0.7632, 0.6351], ["N", 0.554, 0.2484, 0.4552], ["O", 0.4938, 0.7814, 0.1827], ["O", 0.4842, 0.0732, 0.2627], ["O", 0.2452, 0.0097, 0.1465], ["La", 0.8669, 0.4251, 0.2332], ["O", 0.8069, 0.7535, 0.4242], ["O", 0.6311, 0.6426, 0.983], ["La", 0.3085, 0.8204, 0.1939], ["La", 0.5645, 0.0506, 0.4347], ["O", 0.1226, 0.5529, 0.5044]]}, "structure_after_r2scan": {"lattice_angstrom": [[12.879, 0.094, 0.895], [0.094, 12.205, -0.199], [0.895, -0.199, 11.327]], "sites_fractional": [["La", 0.0942, 0.1493, 0.1729], ["La", 0.2682, 0.4446, 0.1993], ["La", 0.0278, 0.6416, 0.3889], ["La", 0.659, 0.8294, 0.3898], ["La", 0.7455, 0.3019, 0.46], ["La", 0.6614, 0.3227, 0.9794], ["La", 0.0995, 0.6231, 0.0422], ["La", 0.8005, 0.8299, 0.6666], ["N", 0.6016, 0.6201, 0.3907], ["La", 0.2936, 0.1741, 0.7237], ["N", 0.168, 0.6221, 0.2333], ["O", 0.9186, 0.6441, 0.2331], ["La", 0.7906, 0.6602, 0.0364], ["La", 0.6384, 0.5961, 0.8], ["N", 0.8619, 0.1921, 0.5593], ["N", 0.2963, 0.0657, 0.5389], ["O", 0.9667, 0.7768, 0.0088], ["La", 0.549, 0.303, 0.6909], ["N", 0.9741, 0.2897, 0.1212], ["La", 0.2069, 0.4552, 0.6611], ["La", 0.2503, 0.1992, 0.4149], ["O", 0.7373, 0.2953, 0.2548], ["La", 0.5439, 0.3014, 0.2673], ["O", 0.4074, 0.4861, 0.3453], ["O", 0.2235, 0.4706, 0.0147], ["La", 0.5387, 0.5885, 0.1961], ["La", 0.9399, 0.0349, 0.4614], ["O", 0.3394, 0.5783, 0.6001], ["La", 0.8075, 0.1255, 0.7618], ["La", 0.2408, 0.9598, 0.9352], ["O", 0.2432, 0.2528, 0.204], ["La", 0.1775, 0.9201, 0.5695], ["O", 0.8334, 0.9786, 0.0452], ["La", 0.9754, 0.929, 0.8878], ["O", 0.667, 0.4631, 0.5949], ["O", 0.4661, 0.1391, 0.6707], ["La", 0.3911, 0.4712, 0.9068], ["La", 0.6468, 0.9628, 0.1001], ["O", 0.3044, 0.7914, 0.5608], ["La", 0.3929, 0.1241, 0.1061], ["O", 0.8078, 0.6949, 0.8315], ["O", 0.7349, 0.8061, 0.184], ["O", 0.6393, 0.1984, 0.805], ["O", 0.0725, 0.0571, 0.9726], ["N", 0.4055, 0.8747, 0.8041], ["O", 0.6631, 0.7145, 0.633], ["N", 0.8354, 0.2433, 0.9286], ["O", 0.1335, 0.5969, 0.8075], ["O", 0.9392, 0.0435, 0.252], ["O", 0.1286, 0.8136, 0.407], ["La", 0.9025, 0.8588, 0.198], ["La", 0.8374, 0.1611, 0.1253], ["O", 0.5675, 0.9258, 0.5635], ["La", 0.2627, 0.7224, 0.7739], ["O", 0.0012, 0.4144, 0.713], ["N", 0.4613, 0.6368, 0.813], ["O", 0.0766, 0.1586, 0.4014], ["La", 0.5293, 0.0202, 0.8062], ["O", 0.7051, 0.4915, 0.106], ["O", 0.4929, 0.9603, 0.0203], ["N", 0.8811, 0.4351, 0.4148], ["La", 0.2925, 0.6456, 0.4238], ["O", 0.6002, 0.9793, 0.3016], ["O", 0.7096, 0.9629, 0.7981], ["O", 0.5736, 0.4236, 0.8535], ["O", 0.1838, 0.2797, 0.6016], ["O", 0.597, 0.1721, 0.0966], ["O", 0.362, 0.3557, 0.739], ["O", 0.3506, 0.1188, 0.9101], ["O", 0.9386, 0.9673, 0.6746], ["O", 0.1471, 0.8808, 0.7752], ["La", 0.9626, 0.5956, 0.7575], ["La", 0.9984, 0.3283, 0.5246], ["O", 0.9353, 0.5165, 0.9724], ["O", 0.4458, 0.4274, 0.0965], ["N", 0.2405, 0.7677, 0.0002], ["La", 0.767, 0.5913, 0.4807], ["O", 0.9075, 0.6671, 0.5852], ["La", 0.9897, 0.3351, 0.9175], ["La", 0.5023, 0.4957, 0.5108], ["La", 0.4433, 0.7727, 0.9776], ["La", 0.4799, 0.7749, 0.6391], ["N", 0.5548, 0.2885, 0.4671], ["O", 0.3992, 0.721, 0.218], ["O", 0.4223, 0.1657, 0.3052], ["O", 0.2453, 0.005, 0.1431], ["La", 0.8669, 0.4436, 0.2015], ["O", 0.8286, 0.866, 0.4298], ["O", 0.6053, 0.6838, 0.0074], ["La", 0.2405, 0.8093, 0.211], ["La", 0.4882, 0.0734, 0.4688], ["O", 0.1467, 0.5263, 0.491]]}, "run_times": ["r²SCAN and HSE06 on the channel's crystal in our DFT code (4 atoms): 11 s on 16 vCPUs (Intel Xeon).", "melt, quench and vibrations of the glass with PET-MAD, 6 runs (92 atoms): 1,346 to 2,414 s each on 4 vCPUs (AMD EPYC).", "r²SCAN relaxation of the glass in our DFT code, 6 runs (92 atoms): 142 to 926 s each on 16 vCPUs (AMD EPYC, Intel Xeon).", "levels of the glass in our DFT code, once with HSE06 and twice with dielectric-dependent PBE0, 6 runs (92 atoms): 283 to 610 s each on 16 vCPUs (AMD EPYC, Intel Xeon).", "melt and quench of the insulator on the channel with PET-MAD, 10 runs (273 atoms): 630 to 2,252 s each on 16 vCPUs (AMD EPYC, Intel Xeon).", "r²SCAN relaxation of the stack in our DFT code, 10 runs (363 atoms): 687 to 2,094 s each on 16 vCPUs (AMD EPYC, Intel Xeon)."]}